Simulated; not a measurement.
{"formula": "La2MgZn3Ga4", "space_group": "P-4m2", "property": "electric field gradients and quadrupole couplings", "method": {"name": "r²SCAN", "program": "dft", "known_error": "In our tests on 74 crystals, 83 quadrupole couplings of various elements lay typically 10% from the measured ones, and within 25% four times in five, though small ones can be far off."}, "notes": ["The gradients are for atoms at rest. Vzz is the tensor's principal value of largest size. A coupling is the size of eQVzz/h, for the isotope's tabulated quadrupole moment Q (Stone, IAEA, INDC(NDS)-0833, 2021). A site's number counts its element's sites in the structure's order."], "caution": "Some of these results are doubtful; see the notes after them.", "structure": {"cell": {"a": 4.324, "c": 10.842}, "sites": [["La", "2g", 0, 0.5, 0.2605], ["Mg", "1a", 0, 0, 0], ["Zn", "1b", 0.5, 0.5, 0], ["Zn", "2g", 0, 0.5, 0.6291], ["Ga", "1c", 0.5, 0.5, 0.5], ["Ga", "1d", 0, 0, 0.5], ["Ga", "2g", 0, 0.5, 0.8568]], "relaxed_in": "r²SCAN", "starting_structure": "a calculated one from the Alexandria database"}, "values": {"sites": {"La": {"Vzz_1e21_V_per_m2": 6.89, "asymmetry": 0.4, "isotope": "139La", "quadrupole_coupling_size_MHz": 34.3, "highest_NQR_line_MHz": 7.23}, "Mg": {"Vzz_1e21_V_per_m2": -1.0, "asymmetry": 0.0, "isotope": "25Mg", "quadrupole_coupling_size_MHz": 4.83, "highest_NQR_line_MHz": 1.45}, "Zn1": {"Vzz_1e21_V_per_m2": -1.33, "asymmetry": 0.0, "isotope": "67Zn", "quadrupole_coupling_size_MHz": 3.91, "highest_NQR_line_MHz": 1.17}, "Zn2": {"Vzz_1e21_V_per_m2": 0.11, "asymmetry": 0.22, "isotope": "67Zn", "quadrupole_coupling_size_MHz": 0.319, "highest_NQR_line_MHz": 0.095}, "Ga1": {"Vzz_1e21_V_per_m2": -7.8, "asymmetry": 0.0, "Vzz_axis": "along c", "isotope": "69Ga", "quadrupole_coupling_size_MHz": 32.2, "highest_NQR_line_MHz": 16.1}, "Ga2": {"Vzz_1e21_V_per_m2": -8.17, "asymmetry": 0.0, "Vzz_axis": "along c", "isotope": "69Ga", "quadrupole_coupling_size_MHz": 33.8, "highest_NQR_line_MHz": 16.9}, "Ga3": {"Vzz_1e21_V_per_m2": -2.02, "asymmetry": 0.25, "Vzz_axis": "at right angles to c", "isotope": "69Ga", "quadrupole_coupling_size_MHz": 8.34, "highest_NQR_line_MHz": 4.21}}}, "ground_state": {"method": "r²SCAN", "program": "dft", "energy_above_hull_meV_per_atom": 23, "magnetic_order": "none"}, "notes_on_the_results": {"notes": ["By Löwdin's projections, Ga1's p orbital along the axis of Vzz holds 1.03 electrons, and the two across it 0.79 each on average; Ga2's p orbital along the axis of Vzz holds 1.04 electrons, and the two across it 0.79 each on average; Ga3's p orbital along the axis of Vzz holds 1.05 electrons, and the two across it 1.04 each on average. These counts move charge from anions to cations, so they compare only between sites with like neighbours, and to about 0.03 electron. In our tests such counts followed large changes of a gradient, but not always those of about 10%.", "At La, Mg, Zn1 and Zn2, a coarser mesh of k-points may change the gradient by up to a quarter, or by 0.04 × 10²¹ V/m² where it is small."]}, "run_times": {"this_property": ["r²SCAN single point with electric field gradients, 2 runs (10 atoms): 17 s (968 k-points) and 28 s (1,960 k-points) on 16 vCPUs (AMD EPYC).", "r²SCAN single point (10 atoms, 432 k-points): 40 s on 4 vCPUs (AMD EPYC).", "Together these used 15 vCPU-minutes."]}}